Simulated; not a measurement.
{"formula": "Ca2NiAuN", "space_group": "P4/mmm", "property": "electric field gradients and quadrupole couplings", "method": {"name": "r²SCAN", "program": "our DFT code", "known_error": "These runs use our DFT code's usual PAW data, as the ground state did."}, "notes": ["The gradients are for atoms at rest. Vzz is the tensor's principal value of largest size. A coupling is the size of eQVzz/h, for the isotope's tabulated quadrupole moment Q (Stone, IAEA, INDC(NDS)-0833, 2021).", "Spin–orbit coupling is left out, which can move the gradients at and beside Au. In our tests it moved some heavy elements' by next to nothing, and Bi's in Bi₂Se₃ by over half.", "The gradients are those of the magnetic state, whose order, uneven filling of the orbitals or slight distortion can give a site a gradient or an asymmetry that the structure's symmetry forbids. Where it makes a site's atoms differ, the largest is given. An NQR line leaves out the hyperfine field of that order, which would split it."], "caution": "Some of these results are doubtful; see the notes after them.", "values": {"sites": {"Ca": {"Vzz_1e21_V_per_m2": -5.51, "asymmetry": 0.1, "isotope": "43Ca", "quadrupole_coupling_size_MHz": 5.43, "highest_NQR_line_MHz": 1.16}, "Ni": {"Vzz_1e21_V_per_m2": -2.36, "asymmetry": 0.0, "isotope": "61Ni", "quadrupole_coupling_size_MHz": 9.26, "highest_NQR_line_MHz": 4.63}, "Au": {"Vzz_1e21_V_per_m2": -10.5, "asymmetry": 0.0, "Vzz_axis": "along c", "isotope": "197Au", "quadrupole_coupling_size_MHz": 139, "highest_NQR_line_MHz": 69.5}, "N": {"Vzz_1e21_V_per_m2": -0.51, "asymmetry": 0.0, "isotope": "14N", "quadrupole_coupling_size_MHz": 0.251, "highest_NQR_line_MHz": 0.188}}}, "structure": {"cell": {"a": 4.987, "c": 3.596}, "sites": [["Ca", "2e", 0, 0.5, 0.5], ["Ni", "1a", 0, 0, 0], ["Au", "1c", 0.5, 0.5, 0], ["N", "1b", 0, 0, 0.5]], "relaxed_in": "r²SCAN", "starting_structure": "a calculated one from the Alexandria database"}, "ground_state": {"method": "r²SCAN", "program": "our DFT code", "energy_above_hull_meV_per_atom": null, "magnetic_order": "antiferromagnetic"}, "notes_on_the_results": {"notes": ["By Löwdin's projections in our DFT code, Au's d orbitals hold 9.72 electrons, and dxy + dx²−y² − (dxz + dyz)/2 − dz² is +0.01, with z along the axis of Vzz. These counts move charge from anions to cations, so they compare only between sites with like neighbours, and to about 0.03 electron. A positive imbalance makes Vzz more positive, but uneven p orbitals, which aren't counted, often outweigh it.", "The gradient at Au is less sure than the known error says. Those of linear gold(I) were 11 to 38% too small, and those of square-planar gold(III) up to 1.9 mm/s off, most of all where the measured one is near zero.", "The gradient at Ni is less sure than the known error says. In our repeats of gradients over 0.3 × 10²¹ V/m² that passed our other checks, our DFT code's and VASP's sizes differed by over a quarter at 17 of 48 sites of Ni, against 4% of the sites of most other elements.", "At Ca, Ni and N, a coarser mesh of k-points may change the gradient by up to a quarter, or by 0.04 × 10²¹ V/m² where it is small.", "The remaining notes are on the crystal's structure and ground state.", "Only some starts reach its moments, and DFT often gives such a metal moments that the real one lacks, so this one's may not be real.", "We don't give the energy above the hull, which is in doubt."]}, "run_times": {"this_property": ["Our DFT code, r²SCAN single point with electric field gradients (10 atoms, 2,160 k-points, spin-polarised): 46 s on 16 vCPUs (Intel Xeon).", "Our DFT code, r²SCAN single point with electric field gradients on a coarser k-mesh as a check (10 atoms, 1,078 k-points, spin-polarised): 78 s on 4 vCPUs (Intel Xeon).", "Our DFT code, r²SCAN single point (10 atoms, 504 k-points, spin-polarised): 17 s on 16 vCPUs (AMD EPYC).", "Together these used 22 vCPU-minutes."]}}